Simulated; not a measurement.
{"formula": "BaSrPH", "space_group": "Amm2", "property": "effective masses", "method": {"name": "r²SCAN+rVV10 without spin–orbit coupling or phonons, as the bare bands' conductivity masses, averaged over each edge's carriers at 300 K", "program": "The DFT code and BoltzTraP2 26.3.1", "known_error": "In our tests against HSE06 with spin–orbit coupling, r²SCAN's mean masses were 8% off for the electrons of 12 semiconductors and 13% off for the holes of nine, which were mostly too light."}, "notes": ["A carrier's mass is the harmonic mean over directions.", "The distance to the next band is the least at one k-point, among the states within 0.1 eV of the edge.", "Coordinates of k are in the reciprocal axes of the conventional cell.", "The remaining notes are on the crystal's structure and ground state.", "The gap in r²SCAN+rVV10 is typically 20 to 30% too narrow, by our tests."], "values": {"electron_mass_mₑ": 0.6, "electron_masses_by_direction_mₑ": {"along b": 0.47, "along a": 0.53, "along c": 1.1}, "electron_density_of_states_mass_mₑ": 0.63, "effective_density_of_conduction_states_at_300_K_per_cm3": 1.3e+19, "conduction_bottom_at": "zone-boundary point k = (0, 0, 1)", "distance_to_the_next_conduction_band_eV": 1.41, "hole_mass_mₑ": 0.6, "hole_masses_by_direction_mₑ": {"along b": 0.3, "along a": 1.1, "along c": 1.2}, "hole_density_of_states_mass_mₑ": 0.71, "effective_density_of_valence_states_at_300_K_per_cm3": 1.5e+19, "valence_top_at": "zone-boundary point k = (0, 0, 1)", "distance_to_the_next_valence_band_eV": 0.34}, "structure": {"cell": {"a": 5.023, "b": 4.378, "c": 9.899}, "sites": [["Ba", "2a", 0, 0, 0], ["Sr", "2b", 0.5, 0, 0.2767], ["P", "2b", 0.5, 0, 0.5771], ["H", "2a", 0, 0, 0.2998]], "relaxed_in": "r²SCAN+rVV10", "starting_structure": "a calculated one from the Alexandria database"}, "ground_state": {"method": "r²SCAN+rVV10", "program": "dft", "energy_above_hull_meV_per_atom": 72, "magnetic_order": "none"}, "run_times": {"this_property": ["r²SCAN+rVV10 single point with band energies, 5 runs (4 atoms, 96 k-points): from 10 s (bands at 98 k-points) to 16 s (bands at 320 k-points) on 4 vCPUs (Intel Xeon), summing to 67 s.", "BoltzTraP2, band interpolation and Boltzmann transport (4 atoms, 4 bands, 598 irreducible k-points): 7 s on 4 vCPUs (AMD EPYC).", "Together these used 4.9 vCPU-minutes."]}}